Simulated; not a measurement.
{"formula": "K2MoOCl5", "space_group": "Pnma", "property": "band gap and magnetic moments under pressure", "method": {"name": "r²SCAN+U+rVV10 (U = 2.7 eV on Mo), from cells of slightly less and more volume with the shape and atoms relaxed, at 0 K", "program": "dft", "known_error": "In our tests of r²SCAN on nine mostly stiff crystals without moments, the gap's dE/d ln V was on average 1.0 eV from the measured one and its dE/dP 7 meV per GPa, though a soft crystal's error per GPa can be many times that, and those tests say nothing of a magnet's slopes."}, "notes": ["The remaining notes are on the crystal's structure and ground state.", "r²SCAN+U+rVV10 can choose the wrong magnetic order, or give one to a crystal that really has none.", "A U can give moments to a compound with one d electron that really has none, as it does the metal SrVO₃, and VO₂, whose ions really pair."], "caution": "Some of these results are doubtful; see the notes after them.", "structure": {"cell": {"a": 13.165, "b": 9.827, "c": 6.765}, "sites": [["K", "8d", 0.1431, 0.0018, 0.1751], ["Mo", "4c", 0.4052, 0.25, 0.1732], ["O", "4c", 0.5034, 0.25, 0.0186], ["Cl", "4c", 0.2486, 0.25, 0.4078], ["Cl", "4c", 0.2752, 0.25, 0.9227], ["Cl", "4c", 0.5003, 0.25, 0.479], ["Cl", "8d", 0.1071, 0.5058, 0.6937]], "relaxed_in": "r²SCAN+U+rVV10 (U = 2.7 eV on Mo)", "starting_structure": "a measured one from the Crystallography Open Database"}, "values": {"gap_slope_with_pressure_meV_per_GPa": -61.0, "gap_slope_with_log_volume_eV": 1.13, "least_direct_gap_slope_with_log_volume_eV": 0.57, "log_moment_slope_with_log_volume": 0.05, "hydrostatic_bulk_modulus_GPa": 18.4}, "ground_state": {"method": "r²SCAN+U+rVV10", "program": "dft", "energy_above_hull_meV_per_atom": 0, "band_gap_eV": 2.89, "magnetic_order": "antiferromagnetic"}, "notes_on_the_results": {"notes": ["With 2% less and more volume (steps of 0.02 in ln V), and the shape and atoms relaxed, in the same magnetic order, the pressure changes by +0.39 and −0.34 GPa, which is a bulk modulus of 18.4 GPa. Each 1% of volume changes a by 0.37%, b by 0.17% and c by 0.45%.", "The r²SCAN+U+rVV10 gap changes by −25 meV when squeezed and by +20 meV when stretched, so dE/d ln V is 1.13 eV and dE/dP is −61.0 meV per GPa.", "The least direct gap changes by −12 meV when squeezed and by +11 meV when stretched, so its dE/d ln V is 0.57 eV and its dE/dP is −31.1 meV per GPa.", "The integral of the spin density's size, which is 0.15 μB per atom, changes by −0.11% when squeezed and by +0.10% when stretched, so d ln m/d ln V is 0.05.", "A slope of under 1 eV in the volume is within the method's error, so even its sign is unsure.", "The remaining notes are on the crystal's structure and ground state.", "The gap in r²SCAN+U+rVV10 may be too narrow, but a U on Mo or W can also open a gap in a crystal that is really a metal."]}, "run_times": {"this_property": ["r²SCAN+U+rVV10 relaxation in a fixed cell, 8 runs (36 atoms, 48 k-points, spin-polarised): from 60 s (1 step) to 3.5 min (5 steps) on 16 vCPUs (AMD EPYC), summing to 18 min.", "r²SCAN+U+rVV10 single point with band energies, 3 runs (36 atoms, 48 k-points, bands at 21 k-points, spin-polarised): 77 to 84 s each on 16 vCPUs (AMD EPYC), summing to 4.1 min.", "Together these used 5.9 vCPU-hours."]}}